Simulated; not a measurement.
{"formula": "Mg2RhIr", "space_group": "Fm-3m", "property": "optical response and colour of a metal", "method": {"name": "r²SCAN", "program": "dft", "known_error": "In our tests on 21 metals, its reflectance near 633 nm missed the measured one by 4 percentage points in the median, but by 19 to 28 in copper, TiN and AuAl₂, and in an earlier test by 38 in VN."}, "notes": ["The spectrum is that of independent particles, without local fields or spin–orbit coupling. The free electrons' damping isn't calculated, but taken as 0.1 eV. The transitions between bands are smeared by 0.1 eV, and their lifetimes, which would smooth peaks and dips, are left out.", "A reflectance is a flat surface's at normal incidence, and the colour is that of its mirror reflection in daylight. They and ε are means over polarisations. The film is free-standing and has that mean ε, and the sunlight is AM1.5G. The sphere is far smaller than the wavelength, and a value for a range is a mean over photon energy.", "The lowest plasmon is taken as the first energy at which ε₁ rises through zero with an ε₂ under 2, or under 5 if that zero is sharp. The strongest peak of energy loss can lie far higher. Over 8 eV ε₁ often grazes zero, so the plasmon can be many eV wide, and another zero could have counted. Its energy hasn't been tested against measurement."], "structure": {"cell": {"a": 6.182}, "sites": [["Mg", "8c", 0.25, 0.25, 0.25], ["Rh", "4a", 0, 0, 0], ["Ir", "4b", 0.5, 0.5, 0.5]], "relaxed_in": "r²SCAN", "starting_structure": "a calculated one from the Alexandria database"}, "values": {"unscreened_plasma_energy_of_free_electrons_eV": 7.79, "lowest_plasmon_eV": 15.55, "interband_onset_eV": null, "reflectance_percent": {"450 nm": 49, "550 nm": 57, "633 nm": 65, "650 nm": 67}, "permittivity_at_633_nm": {"ε1": -8.2, "ε2": 9.1}, "interband_ε2": {"0.5 eV": 36, "0.75 eV": 13, "1 eV": 5.6, "1.25 eV": 5.2, "1.5 eV": 7.3, "2 eV": 8.4, "3 eV": 8.5, "5 eV": 5.4}, "plasmonic_quality_−ε1/ε2_at_633_nm": 0.9, "colour_CIELAB": {"L*": 80, "a*": 3, "b*": 9, "C*": 9}, "sunlight_absorbed_by_an_opaque_piece_percent": 27, "daylight_through_a_10_nm_film_percent": 41, "absorption_of_a_small_sphere_in_water_um2_per_um3": {"400 to 700 nm": 28, "700 to 1350 nm": 3.8}, "mean_interband_ε2_from_800_to_2500_nm": 11}, "ground_state": {"method": "r²SCAN", "program": "dft", "energy_above_hull_meV_per_atom": 52, "magnetic_order": "none"}, "notes_on_the_results": {"notes": ["The mean ε₁ first rises through zero at 7.08 eV, but with an ε₂ of 2.5 that is too damped to count as a plasmon. With such a loss a zero counts only if its width is under a fifth of its energy, and this one's width is 2.57 eV. The lowest zero that is sharp, or has little loss, is the plasmon at 15.55 eV.", "Up to 8 eV, the mean ε₂ of the transitions between bands has a local peak of 8.6 at 2.1 eV. It is already over 1 at 0.3 eV, the lowest energy that is looked at, so no onset is given. A clear window, in which it stays under 1 just above the plasmon, is looked for only where the plasmon lies under 5 eV.", "The absorption of a small sphere of it in water has no strong, clear peak between 0.5 and 5 eV, but rises to 73 μm² per μm³ by 5 eV. The sphere's plasmon needs ε₁ near −3.5 and a small ε₂."]}, "run_times": {"this_property": ["r²SCAN single point with independent-particle optics (4 atoms, 1,024 k-points, 57 bands, k·p interpolation between the k-points): 37 s on 4 vCPUs (Intel Xeon)."]}}